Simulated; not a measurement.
{"formula": "V2RuPt2", "space_group": "C2/m", "property": "altermagnetism and spin splitting", "method": {"name": "r²SCAN", "program": "dft", "known_error": "Its classing of a given order agreed with a second analysis for all 137 antiferromagnets in our tests, so it is as sure as the calculated order and structure."}, "notes": ["In the calculated order, spins are opposed in all of the V–V pairs at 2.79 Å and in none at 2.81 Å. The real crystal's pattern can be another.", "The values leave out spin–orbit coupling.", "The remaining notes are on the crystal's structure and ground state.", "r²SCAN can give a metal moments that are too large, or that the real one lacks, and can choose the wrong order."], "structure": {"cell": {"a": 8.452, "b": 3.83, "c": 5.942, "beta": 132.59}, "sites": [["V", "4i", 0.4096, 0, 0.1986], ["Ru", "2a", 0, 0, 0], ["Pt", "4i", 0.202, 0, 0.612]], "relaxed_in": "r²SCAN", "starting_structure": "a calculated one from the Alexandria database"}, "values": {"is_altermagnet": false, "largest_spin_moment_within_a_sphere_μB": 1.12}, "ground_state": {"method": "r²SCAN", "program": "dft", "energy_above_hull_meV_per_atom": 95, "magnetic_order": "antiferromagnetic"}, "notes_on_the_results": {"notes": ["It isn't an altermagnet, since a translation takes one spin's atoms to the other's, which makes the two spins' bands the same at every k-point. None of the orders that were searched is one."]}}